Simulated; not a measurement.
{"formula": "BAs", "space_group": "F-43m", "property": "the gap's shift by zero-point motion and by warming, and its slope", "method": {"name": "the gap with temperature, starting from the crystal as relaxed in r²SCAN", "program": "VASP 6.6.1; our DFT code; the learned potential PET-OMAD; the learned potential PET-MAD", "settings": {"functional": "r2SCAN"}, "run_in": "r²SCAN", "by_quantity": ["band gap: r²SCAN's gap plus its shift to 300 K, by r²SCAN's harmonic phonons, and in part a learned potential's expansion of a structure that it relaxed and DFT didn't", "slope of the gap with temperature, zero-point shift of the gap: r²SCAN's harmonic phonons, and in part a learned potential's expansion of a structure that it relaxed and DFT didn't"], "in_general": "Second-order perturbation theory (Allen, Heine and Cardona, non-adiabatic) shifts the ground state's band edges by PBEsol's or r²SCAN's harmonic phonons, corrected for long polar waves. Thermal expansion comes from a learned potential, which relaxes the crystal itself, and its effect from the ground state's method. Anharmonicity, spin–orbit coupling and excitons are omitted. PBE's zero-point shifts mostly lie within 25% of measured ones (Miglio and others, 2020), and slopes are usually too gentle. A run that names no functional takes r²SCAN where the tool allows that for the crystal, and otherwise PBEsol. In our tests on 15 crystals, r²SCAN's zero-point shifts were 40% over measured ones at the median. PBEsol's shifts are ABINIT's or Quantum ESPRESSO 7.5's, with our own pseudopotentials. r²SCAN's are VASP's, from displaced supercells. Our scripts join the sums and work out α, the expansion, supercells' force constants and, outside ABINIT, the longest waves."}, "structure": {"cell": {"a": 4.784}, "sites": [["B", "4a", 0, 0, 0], ["As", "4c", 0.25, 0.25, 0.25]], "relaxed_in": "r²SCAN", "starting_structure": "a measured one from the Crystallography Open Database"}, "values": {"zero-point_shift_of_the_gap_with_r²SCAN's_phonons_in_meV": -90, "shift_of_the_gap_at_300_K_from_the_static_crystal's_with_r²SCAN's_phonons_in_meV": -115, "change_of_the_gap_with_temperature_near_300_K_with_r²SCAN's_phonons_in_meV/K": -0.164, "change_of_the_gap_with_temperature_near_300_K_at_a_fixed_lattice_with_r²SCAN's_phonons_in_meV/K": -0.176, "zero-point_shift_of_the_gap_at_a_fixed_lattice_with_r²SCAN's_phonons_in_meV": -98, "shift_of_the_gap_at_300_K_at_a_fixed_lattice_with_r²SCAN's_phonons_in_meV": -124, "band_gap_at_300_K_with_r²SCAN's_phonons_in_eV": 1.26, "Fröhlich_coupling_α_of_the_more_strongly_coupled_carrier_with_r²SCAN's_phonons": 0.0}, "notes_on_the_results": {"notes": ["The gap with temperature, by the non-adiabatic theory of Allen, Heine and Cardona in VASP, with r²SCAN's electrons and harmonic phonons in the ground state's own cell. Between the ground state's band edges this calculation has a gap of 1.37 eV.", "At a fixed lattice, zero-point motion moves the valence edge (at Γ) by +47 meV and the conduction edge (at a point near k = (0.78, 0, 0)) by −51, and so the gap by −98. At 300 K these are +58, −67 and −124 meV.", "For comparison, the long-range field of polar phonons alone would bind a hole by 0 meV (α = 0.0044, with ⟨√m⟩² = 0.34 electron masses), and an electron by 0 meV (α = 0.0044, with ⟨√m⟩² = 0.33 electron masses). That is Fröhlich's αħω, with ε∞ = 9.3, ε₀ = 9.4 and a mean polar phonon of 87 meV. The Born charges and ε∞ are by perturbation theory in our DFT code, with r²SCAN.", "The phonons' mean energy is 55 meV. The atoms' root mean square displacements along one axis at 0 and 300 K are, in pm: B 5.3 and 6.5; As 3.3 and 5.4.", "The thermal expansion is by the quasi-harmonic approximation to first order, in the learned potential PET-OMAD, on a structure that the potential relaxed and DFT didn't. Put on the ground state's own cell, it changes the volume by +0.77% at 0 K and +0.94% at 300 K. In r²SCAN that moves the gap by +8 and +9 meV, with a slope of +0.012 meV/K near 300 K. A second learned potential, PET-MAD, gives its own expansion, likewise of a structure that it relaxed, by which the gap in r²SCAN moves by +9 and +11 meV, with a slope of +0.015 meV/K. Such potentials' expansions are typically 10 to 20% off measurement.", "In all, the gap lies −90 meV from the static crystal's at 0 K, and −115 meV at 300 K. Near 300 K it changes by −0.164 meV/K: −0.176 by vibrations and +0.012 by expansion. With r²SCAN's static gap of 1.38 eV, that leaves 1.26 eV at 300 K.", "The phonons were calculated in one supercell, of 54 atoms and with one wave vector for its electrons, and interpolated to a mesh of 36×36×36, with a correction for longer polar waves. Halving that mesh moves the shifts at 0 and 300 K by 0 and 0 meV, and the slope by 0.00 meV/K."], "on_the_method": {"caveats": ["A second learned potential, PET-MAD, gives its own expansion, likewise of a structure that it relaxed, by which the gap in r²SCAN moves by +9 and +11 meV, with a slope of +0.015 meV/K. Such potentials' expansions are typically 10 to 20% off measurement."]}}, "run_times": {"this_calculation": ["Our DFT code, r²SCAN single point, 8 runs (2 atoms): from 1 s (7×7×7 k-mesh) to 4 s (11×11×11 k-mesh) on 4 vCPUs (Intel Xeon), summing to 20 s.", "Our DFT code, r²SCAN DFPT permittivity and Born charges with their ground state (2 atoms, 7×7×7 k-mesh, 8×8×8 k-mesh for the field's response in a reduced basis): 21 s on 4 vCPUs (Intel Xeon).", "The learned potential PET-OMAD, relaxation, and quasi-harmonic phonons in supercells (2-atom unit cell): 34 s on 4 vCPUs (AMD EPYC).", "Our DFT code, r²SCAN single point with band energies, 9 runs (2 atoms, 7×7×7 k-mesh): from 1 s to 4 s (both of those: bands at 49 k-points) on 4 vCPUs (Intel Xeon), summing to 16 s.", "The learned potential PET-MAD, relaxation, and quasi-harmonic phonons in supercells (2-atom unit cell): 33 s on 4 vCPUs (AMD EPYC)."]}}